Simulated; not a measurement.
{"formula": "LaPd2Bi", "space_group": "P6_3/mmc", "property": "band gap", "method": {"name": "HSE06, without phonons or spin–orbit coupling, but for the values that name the coupling", "program": "dft", "known_error": "In our tests HSE06 closed several narrow gaps, of up to 0.3 eV, and an optical one of 0.75 eV. A zero can also be false where the real crystal has a lower symmetry."}, "structure": {"cell": {"a": 4.738, "c": 9.456}, "sites": [["La", "2c", "1/3", "2/3", 0.25], ["Pd", "4f", "1/3", "2/3", 0.5905], ["Bi", "2a", 0, 0, 0]], "relaxed_in": "r²SCAN", "starting_structure": "a calculated one from the Alexandria database"}, "values": {"band_gap_eV": 0.0, "band_gap_with_spin_orbit_eV": 0.0}, "ground_state": {"method": "r²SCAN", "program": "dft", "energy_above_hull_meV_per_atom": 85, "band_gap_eV": 0.0, "band_gap_with_spin_orbit_eV": 0.0, "magnetic_order": "none"}, "notes_on_the_results": {"notes": ["When HSE06 is made self-consistent with spin–orbit coupling, there is still no gap."]}, "run_times": {"this_property": ["HSE06 single point with band energies (8 atoms, 108 k-points, bands at 8 k-points): 48 s on 16 vCPUs (Intel Xeon).", "r²SCAN+SOC single point with band energies (8 atoms, 196 k-points, with a search for the band edges over many further k-points): 7 s on 16 vCPUs (AMD EPYC).", "HSE06+SOC single point with band energies (8 atoms, 108 k-points, bands at 4 k-points): 6.8 min on 32 vCPUs (Intel Xeon).", "Together these used 3.9 vCPU-hours."]}}